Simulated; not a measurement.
{"formula": "NaInI4", "space_group": "P2_1/c", "property": "surface energy and band edges", "of": {"face": "(1 0 -3)", "termination": "Na0.5I (out of NaInI4), with Na0.5InI3 (out of NaInI4) at 2.26 Å and NaInI4 at 4.50 Å beneath it as cut"}, "method": {"name": "r²SCAN+rVV10 on a slab, with HSE06 for the band edges that are marked so", "program": "dft", "known_error": "In our tests on ten faces, ionisation energies were on average 0.4 eV off in HSE06 and 0.8 in r²SCAN, and up to 1.1 and 1.7 too low (MgO), and seven faces' affinities 0.3 and 0.4 eV off on average, and up to 0.9 and 1.2; the surface energy is untested."}, "notes": ["The cut isn't flat, but goes round some atoms.", "The cut breaks 4.6 Na–I (3.15 to 3.21 Å) bonds per nm², for the two new faces together.", "The slab is bare and stoichiometric. A learned potential (PET-OMat) chose its cut and starting positions, from which r²SCAN+rVV10 relaxed it, with its middle held. A reconstruction may have been missed.", "The remaining notes are on the crystal's structure and ground state.", "The gap of a halide in r²SCAN+rVV10 is typically 25 to 35% too narrow, by our tests.", "With spin–orbit coupling a gap in r²SCAN+rVV10 is usually too narrow, so it needn't be nearer the real one than the gap without."], "caution": "The crystal's structure or ground state is in some doubt; see the notes after the results.", "values": {"surface_energy_J_per_m2": 0.16, "ionisation_energy_eV": 6.11, "electron_affinity_eV": 3.41, "ionisation_energy_hse06_eV": 6.48, "electron_affinity_hse06_eV": 3.21, "gap_at_face_eV": 2.71, "tensile_surface_stress_averaged_over_directions_N_per_m": 0.0, "outer_atoms_move_out_from_slab_middle_A": {"I": {"least": 0.02, "greatest": 0.14}, "Na": -0.31}}, "structure": {"cell": {"a": 8.474, "b": 7.546, "c": 15.389, "beta": 92.57}, "sites": [["Na", "4e", 0.1443, -0.001, 0.3718], ["In", "4e", 0.3021, 0.688, 0.0986], ["I", "4e", 0.0556, 0.6498, 0.6803], ["I", "4e", 0.1928, 0.1534, 0.5684], ["I", "4e", 0.3239, 0.6609, 0.4391], ["I", "4e", 0.4319, 0.2041, 0.2971]], "relaxed_in": "r²SCAN+rVV10", "starting_structure": "a measured one from the Crystallography Open Database", "slab": {"atoms": 120, "thickness_A": 22.4, "surface_cell": {"a": 7.55, "b": 29.12, "gamma": 90.0}}}, "ground_state": {"method": "r²SCAN+rVV10", "program": "dft", "energy_above_hull_meV_per_atom": 0, "magnetic_order": "none"}, "notes_on_the_results": {"notes": ["The values leave out spin–orbit coupling, which takes the crystal's gap from 2.71 to 2.45 eV, and can move both band edges.", "The remaining notes are on the crystal's structure and ground state.", "The ground state's band edges weren't searched for again with spin–orbit coupling, so its gap with that may be too wide."]}, "run_times": {"this_property": ["The learned potential PET-OMat, first guess at the structure, which DFT may not use (24 atoms): 11 s on 4 vCPUs (AMD EPYC).", "The learned potential PET-OMat, screening and relaxations of candidate slabs, 3 runs (at most 128 atoms): from 71 s (1 face) to 9.2 min (14 faces) on 16 vCPUs (AMD EPYC), summing to 13 min.", "r²SCAN+rVV10 relaxation in a fixed cell, 6 runs (cell with vacuum): from 31 s (24 atoms, 6 k-points, 10 steps) to 5.4 min (120 atoms, 3 k-points, 15 steps) on 16 vCPUs, summing to 15 min.", "r²SCAN+rVV10 single point, 11 runs: from 7 s (24 atoms, 18 k-points) to 91 s (120 atoms, 3 k-points, cell with vacuum) on 16 vCPUs, summing to 5.8 min.", "r²SCAN+rVV10 single point (24 atoms, 4 k-points, cell with vacuum): 57 s on 4 vCPUs (Intel Xeon).", "r²SCAN+rVV10 single point with band energies, 4 runs: from 12 s (24 atoms, 12 k-points, bands at 1 k-point) to 6.9 min (120 atoms, 3 k-points, bands at 10 k-points, cell with vacuum) on 16 vCPUs, summing to 12 min.", "r²SCAN+rVV10 single point with band energies (24 atoms, 8 k-points, bands at 1 k-point): 31 s on 4 vCPUs (Intel Xeon).", "HSE06 single point with band energies (24 atoms, 8 k-points, bands at 1 k-point): 61 s on 32 vCPUs (Intel Xeon).", "HSE06 single point, 3 runs (cell with vacuum): from 76 s (24 atoms, 4 k-points) to 4.1 min (72 atoms, 2 k-points) on 16 vCPUs, summing to 9.2 min.", "Together these used 15 vCPU-hours.", "These runs were for 3 cuts of its faces together."]}}